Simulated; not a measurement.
{"formula": "Ba2AgSi3", "space_group": "Fddd", "property": "point defect", "of": {"defect": "Ga on Si's site", "site": ["Si", "32h", 0.114, 0.2953, 0.878]}, "method": {"name": "r²SCAN supercell at one k-point, searched from several starting structures in PBEsol, corrected for its size, and set against HSE06's band edges", "program": "VASP 6.6.1, with our DFT code for the band edges and the permittivity, and pydefect 0.10.1 for the correction", "known_error": "Twenty-four acceptors' levels were 0.26 eV from measured ones on average, and mostly too deep; formation energies were 0.5 eV off for Schottky and Frenkel pairs, nearly all in halides, and a like calculation of neutral oxygen vacancies was 0.8 eV off; those tests had no host whose gap r²SCAN closes."}, "notes": ["Aligned by the mean electrostatic potential, HSE06's valence-band top lies 0.11 eV below r²SCAN's, and its conduction-band bottom 0.01 eV below r²SCAN's, whose gap is 0.07 eV with the supercell's settings. Unless it is said below, a deep level stays put while those edges move, so its depth changes by that edge's shift.", "The remaining notes are on the crystal's structure and ground state.", "In an intermetallic compound, boride, carbide or silicide of a transition metal, the gap in r²SCAN can be too wide as well as too narrow."], "caution": "Some of these results are doubtful; see the notes after them.", "structure": {"origin_choice": 2, "cell": {"a": 8.615, "b": 14.934, "c": 19.893}, "sites": [["Ba", "16g", 0.125, 0.125, 0.0006], ["Ba", "16g", 0.125, 0.125, 0.5004], ["Ag", "16f", 0.125, 0.292, 0.125], ["Si", "16f", 0.125, 0.4653, 0.125], ["Si", "32h", 0.114, 0.2953, 0.878]], "relaxed_in": "r²SCAN", "starting_structure": "a measured one from the Crystallography Open Database"}, "values": {"host_band_gap_eV": 0.17, "stable_charges": [0, -1], "transition_levels": [{"charges": "0/-1", "above_valence_band_eV": 0.06, "below_conduction_band_eV": 0.11, "kind": "probably a shallow acceptor"}], "formation_energy_with_fermi_level_at_valence_band_top_eV": {"0": 0.4, "-1": 0.46}, "formation_energy_with_fermi_level_in_mid_gap_eV": 0.38, "growth_for_these_energies": {"favours_the_defect": "most", "chemical_potentials_from_elements_at_0_K_eV": {"Ga": -0.48, "Si": -0.49}, "in_equilibrium_with": ["solid BaAg₂ from the Materials Project", "solid Ba₃Ga₅Si from our own calculations"]}, "unpaired_electrons": {"0": 1, "-1": 0}}, "ground_state": {"method": "r²SCAN", "program": "our DFT code", "energy_above_hull_meV_per_atom": 0, "magnetic_order": "none"}, "notes_on_the_results": {"notes": ["Charges from +1 to −1 were calculated, in a supercell of 72 atoms whose images lie 12.4 Å apart. There, at one mean-value k-point, away from Γ, VASP relaxed nine defect structures with PBEsol, and then, with r²SCAN, the best at each charge that the defect held. A relaxation stops, often at its first step in the second functional, once it is predicted to gain under 4 meV more in the first or 8 meV in the second, and that gain is counted. One that runs out of steps may have up to 50 meV left. The size correction (after Kumagai and Oba) uses a static permittivity of 27 to 41 by axis, from our DFT code's perturbation theory with r²SCAN. That functional gives this crystal a direct gap of only 0.11 eV, so the permittivity is a rough one, from a coarse k-mesh that avoids the points of high symmetry. Of two sites it is on the one that is lowest at a charge of −1, by 0.03 eV in PBEsol. Its other charges were started only there, and on another site its levels may differ.", "At a charge of 0 the hole has a wide orbital made of the band's own states, so that hole's energy is counted from the valence-band top, and moves with it from r²SCAN to HSE06.", "At a charge of −1, it has 2 Si at 2.45 Å and 1 Ag at 2.63 Å, where Si had 2 Si at 2.38 Å and 1 Ag at 2.60 Å. At a charge of 0, with one unpaired electron and 34% of the atoms' spin on one Ga, one Ba and two Si, it has 2 Si at 2.45 Å and 1 Ag at 2.63 Å, where Si had 2 Si at 2.38 Å and 1 Ag at 2.60 Å.", "The level (0/−1) is probably shallow, since nearly all of its depth is the correction for the cell's size. The level (0/−1) lies so near the conduction-band bottom that the charge −1 may not be stable. Only the nearest neighbours are listed, so longer bonds may be left out.", "The remaining notes are on the crystal's structure and ground state.", "Learned potentials relaxed some other structures of this formula and put them higher, and DFT didn't calculate them, so one may still be lower."]}, "run_times": {"this_property": ["Our DFT code, r²SCAN single point (24 atoms, 3×3×3 k-mesh): 19 s on 4 vCPUs (AMD EPYC).", "Our DFT code, HSE06 single point with band energies, 3 runs (24 atoms, 45 k-points): from 5.8 min (bands at 2 k-points) to 7.0 min (bands at 4 k-points) on 32 vCPUs (AMD EPYC), summing to 19 min.", "Our DFT code, r²SCAN single point with band energies (24 atoms, 45 k-points, bands at 4 k-points): 13 s on 16 vCPUs (AMD EPYC).", "Our DFT code, r²SCAN DFPT permittivity and Born charges with their ground state (24 atoms, 3×3×3 k-mesh): 11 min on 16 vCPUs (AMD EPYC).", "Our DFT code, r²SCAN DFPT Γ-point phonons with their ground state (24 atoms, 3×3×3 k-mesh): 77 min on 16 vCPUs (AMD EPYC).", "pydefect, finite-size charge corrections, 8 runs: 2 to 4 s each on 4 vCPUs (Intel Xeon), summing to 20 s.", "Its runs, timed or not, include those on the perfect crystal, and any on an element, but not those behind its hull of competing phases."]}}